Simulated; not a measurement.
{"formula": "Sc3Pt2", "space_group": "R-3", "property": "optical response and colour of a metal", "method": {"name": "r²SCAN", "program": "dft", "known_error": "In our tests on 21 metals, its reflectance near 633 nm missed the measured one by 4 percentage points in the median, but by 19 to 28 in copper, TiN and AuAl₂, and in an earlier test by 38 in VN."}, "notes": ["The spectrum is that of independent particles, without local fields or spin–orbit coupling. The free electrons' damping isn't calculated, but taken as 0.1 eV. The transitions between bands are smeared by 0.1 eV, and their lifetimes, which would smooth peaks and dips, are left out.", "A reflectance is a flat surface's at normal incidence, and the colour is that of its mirror reflection in daylight. They and ε are means over polarisations. The film is free-standing and has that mean ε, and the sunlight is AM1.5G. The sphere is far smaller than the wavelength, and a value for a range is a mean over photon energy. The dip is the lowest clear local minimum from 390 to 750 nm, and its place is only rough.", "The lowest plasmon is taken as the first energy at which ε₁ rises through zero with an ε₂ under 2, or under 5 if that zero is sharp. The strongest peak of energy loss can lie far higher. Over 8 eV ε₁ often grazes zero, so the plasmon can be many eV wide, and another zero could have counted. Its energy hasn't been tested against measurement."], "values": {"unscreened_plasma_energy_of_free_electrons_eV": 1.82, "least_unscreened_plasma_energy_over_polarisations_eV": 1.76, "polarisation_of_plasmon_and_onset": "along c", "lowest_plasmon_eV": 11.66, "interband_onset_eV": null, "reflectance_percent": {"450 nm": 40, "550 nm": 51, "633 nm": 57, "650 nm": 58}, "permittivity_at_633_nm": {"ε1": -4.9, "ε2": 17}, "dip_in_reflectance": {"wavelength_nm": 410, "reflectance_percent": 35}, "interband_ε2": {"0.5 eV": 91, "0.75 eV": 54, "1 eV": 40, "1.25 eV": 29, "1.5 eV": 24, "2 eV": 16, "3 eV": 8.8, "5 eV": 8.8}, "plasmonic_quality_−ε1/ε2_at_633_nm": 0.29, "colour_CIELAB": {"L*": 77, "a*": 2, "b*": 12, "C*": 12}, "sunlight_absorbed_by_an_opaque_piece_percent": 43, "daylight_through_a_10_nm_film_percent": 34, "width_of_hyperbolic_range_eV": 0.0, "absorption_of_a_small_sphere_in_water_um2_per_um3": {"400 to 700 nm": 20, "700 to 1350 nm": 5.4}, "mean_interband_ε2_from_800_to_2500_nm": 44}, "structure": {"cell": {"a": 8.175, "c": 15.697}, "sites": [["Sc", "3a", 0, 0, 0], ["Sc", "6c", 0, 0, 0.1978], ["Sc", "18f", 0.0049, 0.2596, 0.5946], ["Pt", "18f", 0.0139, 0.6248, 0.5696]], "relaxed_in": "r²SCAN", "starting_structure": "a guess, made by putting other elements into a known structure and scaling its cell"}, "ground_state": {"method": "r²SCAN", "program": "dft", "energy_above_hull_meV_per_atom": 42, "magnetic_order": "none"}, "notes_on_the_results": {"notes": ["The free electrons' plasma energy is 1.82 eV (1.8 across c and 2.0 along c). The plasmon is given for light polarised along c, where the crystal conducts best. That polarisation's ε₁ first rises through zero at 0.39 eV, but with an ε₂ of 85 that is too damped to count as a plasmon. The lowest zero that is sharp, or has little loss, is the plasmon at 11.66 eV.", "Up to 8 eV, the mean ε₂ of the transitions between bands has a local peak of 12 at 3.5 eV. For light polarised along c, the ε₂ of the transitions between bands is already over 1 at 0.3 eV, the lowest energy that is looked at, so no onset is given. A clear window, in which it stays under 1 just above the plasmon, is looked for only where the plasmon lies under 5 eV.", "Between 0.5 and 5 eV, a small sphere of it in water absorbs with its most prominent peak at 2.84 eV, where its cross-section for each volume is 26 μm² per μm³ and ε is 1.4 + 8.6i for the polarisation that absorbs most. By 5 eV that cross-section has risen further, to 59. The sphere's plasmon needs ε₁ near −3.5 and a small ε₂.", "From 3.53 eV to 4.14 eV, ε₁ is negative for one polarisation and positive for another, and that is the widest of several such stretches. But to count as hyperbolic it has to be larger in size than ε₂ in both, and no such range is 0.05 eV wide. Within that stretch it comes nearest at 3.99 eV, where ε is 1.2 + 12i across c and −1.2 + 12i along c.", "The remaining notes are on the crystal's structure and ground state.", "The crystal lies 42 meV per atom above another structure of this formula, one from OQMD in space group P-3m1."]}, "run_times": {"this_property": ["r²SCAN single point with independent-particle optics (15 atoms, 6×6×6 k-mesh, 267 bands, k·p interpolation between the k-points): 65 s on 16 vCPUs (Intel Xeon)."]}}